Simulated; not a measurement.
{"formula": "BaSrSn", "space_group": "Pnma", "property": "Mössbauer parameters", "of": {"nucleus": "119Sn"}, "method": {"name": "r²SCAN", "program": "dft", "known_error": "In our tests its isomer shifts missed 27 measured ones by 0.12 mm/s on average, and its splittings were typically a quarter off, and too large for tin(II)."}, "notes": ["The parameters are for atoms at rest. Velocities are for the γ ray of 23.87 keV. The splitting has the sign of eQVzz, for the excited level's tabulated quadrupole moment Q of −132 mb (Stone, IAEA, INDC(NDS)-0833, 2021).", "The isomer shift is against CaSnO₃ or SnO₂, from the density at the nucleus by a straight line that is fitted to the measured shifts of 27 sites. How well it ranks similar crystals hasn't been tested.", "Spin–orbit coupling is left out, which can move the gradients at and beside Sn. In our tests it moved some heavy elements' by next to nothing, and Bi's in Bi₂Se₃ by over half.", "Where the asymmetry is near 1, the signs and Vzz's axis say little."], "caution": "The crystal's structure or ground state is in some doubt; see the notes after the results.", "structure": {"cell": {"a": 8.955, "b": 5.484, "c": 10.153}, "sites": [["Ba", "4c", 0.0228, 0.25, 0.1797], ["Sr", "4c", 0.1474, 0.25, 0.5754], ["Sn", "4c", 0.2643, 0.25, 0.8944]], "relaxed_in": "r²SCAN", "starting_structure": "a calculated one from the Alexandria database"}, "values": {"sites": {"Sn": {"isomer_shift_mm_per_s": 1.84, "quadrupole_splitting_mm_per_s": 0.14, "Vzz_1e21_V_per_m2": -1.52, "asymmetry": 0.9, "Vzz_axis": "along b"}}}, "ground_state": {"method": "r²SCAN", "program": "dft", "energy_above_hull_meV_per_atom": 0, "magnetic_order": "none"}, "notes_on_the_results": {"notes": ["By Löwdin's projections, Sn's valence shell holds 1.37 s and 3.40 p electrons, of which the p orbital along the axis of Vzz holds 1.14 electrons, and the two across it 1.13 each on average. These counts move charge from anions to cations, so they compare only between sites with like neighbours, and to about 0.03 electron. In our tests an imbalance of under 0.2 electron followed the gradient poorly. In a few test crystals an s electron was worth about +3.6 mm/s of shift, and a p electron −0.4.", "The remaining notes are on the crystal's structure and ground state.", "In r²SCAN, a gap as narrow as this crystal's is often half the real one, or less."]}, "run_times": {"this_property": ["r²SCAN single point with electric field gradients (12 atoms, 90 k-points): 23 s on 4 vCPUs (AMD EPYC).", "r²SCAN single point (12 atoms, 90 k-points): 27 s on 4 vCPUs (AMD EPYC).", "Together these used 3.3 vCPU-minutes."]}}